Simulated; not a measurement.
{"property": "migration barrier of a dopant or an impurity", "host": "SiC", "host_structure": "4H", "guest": "H", "defect": "interstitial H", "charge": 1, "unpaired_electrons": 0, "choice_of_charge": "A rough first look in r²SCAN tried the charges +1 and −1. This one was taken as the lowest of those over part of the gap. It needn't be the stable one at a given Fermi level.", "definition": "The highest point of the lowest path that was found on which the guest can travel without end in at least one direction, counted from the defect's lowest form (a form is a relaxed local minimum), at a fixed charge and spin. As for diffusion in equilibrium, the path needn't pass through that form, though a guest that starts there has to get out of it first. The guest may take a host atom's site while that atom stays beside it (within 3.3 Å for the lowest form, unless the path has a lower one, and about 4.7 Å on the way, or 0.3 Å more in the larger cell). It leaves out the energy to form the defect, and any trapping at others.", "method": "Plane-wave PAW DFT in our DFT code, on the host's r²SCAN lattice, with the supercell fixed and all atoms free. Forms were relaxed from many starts and joined by climbing-image elastic bands, in r²SCAN at 420 eV, in 96 sites with one mean-value k-point. The search then went on from its low forms and hops in 400 sites with one mean-value k-point. In all it took 87 relaxations and 61 bands in r²SCAN. r²SCAN's barrier is from single points on the deciding structures, at 520 eV with 2×2×2 k-points. HSE06's adds to each of those the change from r²SCAN to HSE06 in the 96-site cell, where both relaxed the forms and the bands. HSE06 had no search of its own. The barrier has no spin polarisation. Single points at 420 eV, with the searches' k-points, then tested the lowest form and the highest saddle against r²SCAN's triplet and, if that lay under 2.5 eV above, against a start with opposite spins. Warnings about magnetism can come from those. A charged cell has a uniform background, and no correction, which would nearly cancel in a barrier. There is no zero-point, thermal, spin–orbit or added dispersion term.", "known_errors": "Against measured barriers of interstitials, r²SCAN missed 13 in covalent semiconductors, mostly silicon, by 0.11 eV on average (at worst 0.75 too low); 5 of H, Li and He in TiO₂, SnO₂ and In₂O₃ by 0.42 eV on average (at worst 1.15 too low); and 10 loosely measured ones, most in nitrides, by 0.43 eV on average (at worst 1.15 too low). HSE06 did about as well. None was of a halogen or in HfO₂, ZrO₂ or Al₂O₃, and a measured barrier can include trapping or be along a harder direction. The search can miss a lower form or path. A second one, with other random starts and twice the effort, moved 3 of 97 barriers by over 0.1 eV. VASP, on the same structures, came within 0.02 eV of 18 r²SCAN barriers of closed-shell defects in hosts with a gap, on average, and 0.11 at worst.", "migration_barrier_eV": {"r2SCAN": 0.54, "HSE06": 0.56}, "r2SCAN_barrier_is_for_travel": "within the (0 0 1) plane", "directions": {"about": "These are r²SCAN's as relaxed, and those by extent count from form A. Directions and planes are in the conventional cell, and stand for their equivalents, which together may span more dimensions than one path does. All but the lowest had a lighter search, and so are upper bounds.", "r2SCAN_barriers_by_extent_of_travel_eV": {"within the (0 0 1) plane": 0.53, "in all three dimensions": 0.71}}, "path": {"about": "Structures and energies here are r²SCAN's as relaxed, before the final single points, and energies count from form A. A letter stands for all of a form's copies by symmetry, and a hop may be taken either way. Up to five of the lowest forms are listed, with those on the path. Other atoms than those named may lie well off their sites.", "forms": {"A": {"r2SCAN_energy_eV": 0.0, "is": "H between the sites. Nearest to the guest are 1 C at 1.11 Å and 2 Si at 1.87 Å."}, "B": {"r2SCAN_energy_eV": 0.01, "is": "H between the sites. Nearest to the guest are 1 C at 1.11 Å and 1 Si at 1.74 Å."}, "C": {"r2SCAN_energy_eV": 0.02, "is": "H between the sites. Nearest to the guest are 1 C at 1.11 Å and 2 Si at 1.86 to 1.87 Å."}, "D": {"r2SCAN_energy_eV": 0.07, "is": "H between the sites. Nearest to the guest are 1 C at 1.11 Å and 2 Si at 1.68 to 1.80 Å."}, "E": {"r2SCAN_energy_eV": 0.19, "is": "H between the sites. Nearest to the guest are 1 C at 1.11 Å and 2 Si at 1.76 Å."}}, "hops": [{"hop": 1, "between": ["A", "A"], "largest_moves": "H by 1.1 Å", "r2SCAN_energies_along_it_eV": [0.01, 0.06, 0.53, 0.06, 0.01], "is_the_highest": true}, {"hop": 2, "between": ["A", "A"], "largest_moves": "H by 2.0 Å", "r2SCAN_energies_along_it_eV": [0.01, 0.03, 0.07, 0.05, 0.02, 0.0]}], "a_sequence_of_hops_that_repeats": [1, 2], "at_the_highest_saddle": "Nearest to the guest are 2 C at 1.48 Å and 1 Si at 1.63 Å.", "in_HSE06": "Its value is from another path than this one, which comes close in r²SCAN."}, "r2SCAN_as_relaxed_by_sites_in_the_supercell_eV": {"96": 0.54, "400": 0.53, "96, for the larger cell's form and saddle": 0.54}, "structures": {"about": "The cells are the host's r²SCAN ones. The atoms are those within 4.5 Å of the guest, in Å from it, as r²SCAN relaxed them. The saddle needn't lie beside the lowest form.", "space_group": "P6_3mc (186)", "conventional_cell_ang": [[3.078, 0.0, 0.0], [-1.539, 2.665, 0.0], [0.0, 0.0, 10.077]], "supercell_ang": [[15.388, 0.0, 0.0], [-7.694, 13.326, 0.0], [0.0, 0.0, 20.153]], "lowest_form": ["H 0.00 0.00 0.00", "C 0.96 0.55 0.08", "Si -0.62 1.57 0.80", "Si 1.05 -1.32 0.80", "C -2.08 0.59 0.13", "C -0.53 -2.09 0.13", "Si 1.01 0.58 -1.86", "Si -2.09 -1.21 0.76", "Si -2.09 0.58 -1.78", "Si -0.54 -2.10 -1.78", "C -0.54 1.47 -2.41", "C 1.00 -1.21 -2.41", "Si 2.54 1.47 0.77", "C -0.55 1.47 2.65", "C 1.00 -1.21 2.65", "C -0.55 3.27 0.12", "C 2.56 -2.12 0.12", "Si -0.55 -0.32 3.27", "C -2.08 -1.20 -2.40", "C -2.08 -1.20 2.64", "Si -0.55 3.25 -1.78", "Si 2.54 -2.10 -1.78", "C 2.54 1.47 -2.42", "C 2.52 1.45 2.64", "Si -3.64 1.47 0.75", "Si -0.55 -3.89 0.75", "C 2.51 3.22 0.12", "C 4.04 0.56 0.12", "Si 0.99 2.36 3.28", "Si 2.54 -0.32 3.28", "C -3.62 -2.09 0.12", "Si 0.99 4.14 0.75", "Si 4.09 -1.21 0.75", "Si 2.53 3.24 -1.78", "Si 4.07 0.57 -1.78"], "highest_saddle": ["H 0.00 0.00 0.00", "C 0.49 -1.39 0.18", "C -0.96 1.12 0.18", "Si -1.16 -0.67 0.93", "Si 0.55 2.10 0.84", "Si 2.09 -0.57 0.84", "Si -1.03 1.19 -1.75", "Si 0.51 -1.48 -1.75", "C 2.07 1.20 0.20", "C -1.03 -0.60 -2.34", "Si 2.06 1.19 -1.70", "C -1.04 -0.60 2.75", "C -2.61 -1.50 0.20", "C 0.52 2.07 -2.33", "C 2.05 -0.59 -2.33", "Si -2.56 2.06 0.83", "Si 0.50 -3.25 0.83", "Si 0.52 0.30 3.35", "Si -2.57 -1.48 -1.71", "C 0.52 2.07 2.72", "C 2.05 -0.59 2.72", "C 3.59 -1.48 0.20", "C 0.52 3.85 0.20", "C -2.57 2.07 -2.33", "C 0.51 -3.26 -2.33", "Si 0.52 3.85 -1.70", "Si 3.60 -1.48 -1.70", "Si 3.61 2.09 0.82", "C -2.55 2.06 2.71", "C 0.51 -3.24 2.71", "Si -2.58 0.30 3.37", "Si -1.03 -2.39 3.37", "Si -4.13 -0.60 0.83", "Si -2.58 -3.28 0.83", "C -4.09 1.18 0.20", "C -1.03 -4.13 0.20", "Si -1.03 -0.59 -4.24"]}, "warnings_in_any_run_including_those_set_aside": {"cutoff_below_recommended": "The cutoff of 420 eV is below the recommended 500 eV.", "neb_end_point": "The last end point is at least 0.181 eV higher than another geometry on the same side of the energy maximum, so the barrier from this end point is underestimated.", "barrier_in_doubt": "The path is highest at an end point, so it has no barrier, to the accuracy of force_tolerance.", "lost_moment": "An atom or the cell lost its initial magnetic moment."}, "run_times": ["a first look at one charge, with several r²SCAN relaxations side by side, in our DFT code (97 atoms): 110 s on 16 vCPUs (AMD EPYC).", "a stretch of the search, which is many r²SCAN relaxations and elastic bands, in our DFT code, 4 runs (97 to 401 atoms): 406 to 4,947 s each on 16 vCPUs (AMD EPYC).", "r²SCAN single point, in our DFT code, 2 runs (97 atoms): 15 to 19 s each on 16 vCPUs (AMD EPYC).", "r²SCAN single point, at the higher cutoff and on the finer mesh, in our DFT code, 6 runs (401 atoms): 239 to 406 s each on 16 vCPUs (AMD EPYC).", "relaxations in r²SCAN and then in HSE06, in our DFT code, 3 runs (97 atoms): 56 to 60 s each on 16 vCPUs (AMD EPYC).", "elastic bands in r²SCAN and then in HSE06, with their ends' relaxations, in our DFT code, 3 runs (97 atoms): 172 to 239 s each on 16 vCPUs (AMD EPYC).", "HSE06 single point, in our DFT code (97 atoms): 38 s on 16 vCPUs (AMD EPYC).", "r²SCAN single points that test a closed shell against spin-polarised states, in our DFT code, 3 runs (97 to 401 atoms): 35 to 478 s each on 16 vCPUs (AMD EPYC, Intel Xeon)."]}